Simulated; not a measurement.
{"formula": "CaPtAl4", "space_group": "Pmma", "property": "relaxed structure and formation energy", "method": {"name": "r²SCAN", "program": "dft", "known_error": "On alloys and other crystals with few anions or none in our tests, it missed measured formation enthalpies by 0.05 eV per atom and volumes by 1.5% on average. Its competing phases and elements may have used any of our builds. Put on one zero, their energies agreed within 0.13 meV per atom in nine of ten, but about one magnetic run in fifty ended in another state."}, "notes": ["A learned potential took the relaxation's first steps, and DFT finished it. No distortion of lower symmetry was looked for, except any that an order of spins or orbitals brings, so the crystal may be unstable against one.", "The values with spin–orbit coupling rest on a further run, with no atom moved. All the others leave it out.", "The hull is built from a list of measured and predicted phases of these elements, in the same method. Most of those were relaxed by a learned potential and then loosely by DFT, which in a few left the potential's cell as it was.", "In our tests the cohesive energies of 22 transition metals missed by 0.4 eV per atom on average, and a compound carries its elements' errors in proportion.", "The states at the Fermi level are averaged over about 0.1 eV.", "A label such as Al1 counts that element's sites, in the structure's order.", "The formation energy is relative to fcc Ca, fcc Pt and fcc Al.", "Our list of phases has no other structure of this formula, so none was compared."], "values": {"formation_energy_eV_per_atom": -0.648, "energy_above_hull_meV_per_atom": 88, "cohesive_energy_eV_per_atom": 4.34, "band_gap_eV": 0.0, "states_at_fermi_level_per_eV_per_atom": 0.21, "unenhanced_sommerfeld_coefficient_mJ_per_K2_per_mol_of_atoms": 0.5, "density_g_per_cm3": 5.08, "volume_Å3_per_atom": 18.69, "magnetic_order": "none", "formation_energy_with_spin_orbit_eV_per_atom": -0.645, "band_gap_with_spin_orbit_eV": 0.0, "states_at_fermi_level_with_spin_orbit_per_eV_per_atom": 0.22, "dimensions_of_bonding": 3, "is_polar": false, "nearest_neighbours_Å": {"Pt–Al": 2.39, "Ca–Pt": 2.92}, "neighbours": {"Ca": "1 Pt at 2.92 Å and 12 Al at 3.09 to 3.34 Å", "Pt": "8 Al (2 at 2.39, 4 at 2.63 and 2 at 2.69 Å) and 1 Ca at 2.92 Å", "Al1": "2 Pt at 2.39 Å (180° apart), 8 Al (4 at 2.86 and 4 at 2.99 Å) and 2 Ca at 3.32 Å [cuboctahedron]", "Al2": "2 Pt at 2.69 Å, 8 Al (4 at 2.86, 2 at 2.89 and 2 at 3.00 Å) and 2 Ca at 3.09 Å [distorted cuboctahedron]", "Al3": "2 Pt at 2.63 Å, 6 Al at 2.89 to 3.00 Å and 4 Ca (2 at 3.24 and 2 at 3.34 Å)"}, "lowest_mixture_of_other_formulas": [{"formula": "Ca2Pt3Al9", "space_group": "Cmcm", "share_of_atoms": 0.778, "formation_energy_eV_per_atom": -0.869}, {"formula": "CaAl2", "space_group": "Fd-3m", "share_of_atoms": 0.167, "formation_energy_eV_per_atom": -0.363, "structure_is_from": "the Materials Project"}, {"formula": "Al", "share_of_atoms": 0.056}], "energy_above_that_mixture_meV_per_atom": 88}, "structure": {"cell": {"a": 7.83, "b": 4.103, "c": 6.979}, "sites": [["Ca", "2e", 0.25, 0, 0.3842], ["Pt", "2e", 0.25, 0, 0.8027], ["Al", "2a", 0, 0, 0], ["Al", "2f", 0.25, 0.5, 0.0531], ["Al", "4j", 0.0614, 0.5, 0.6967]], "relaxed_in": "r²SCAN", "before_relaxation": {"source": "a calculated one from the Alexandria database", "space_group": "Pmma", "cell": {"a": 7.869, "b": 4.113, "c": 7.016}, "sites": [["Ca", "2e", 0.25, 0, 0.384], ["Pt", "2e", 0.25, 0, 0.801], ["Al", "2a", 0, 0, 0], ["Al", "2f", 0.25, 0.5, 0.0547], ["Al", "4j", 0.0598, 0.5, 0.6952]]}}, "notes_on_the_results": {"notes": ["No moments survive from a start with parallel spins.", "Its electrons could fill whole bands, but these overlap the next by at least 1.23 eV."]}, "run_times": {"relaxation_and_ground_state": ["The learned potential PET-MAD, first guess at the structure, which DFT may not use (12 atoms): 17 s on 4 vCPUs (AMD EPYC).", "r²SCAN single point, 3 runs (12 atoms): from 10 s (144 k-points, light settings) to 35 s (54 k-points, spin-polarised) on 4 vCPUs (Intel Xeon), summing to 64 s.", "r²SCAN single point (12 atoms, 400 k-points): 7 s on 16 vCPUs (Intel Xeon).", "r²SCAN relaxation (12 atoms, 168 k-points, 5 steps): 12 s on 16 vCPUs (Intel Xeon).", "r²SCAN single point with band energies (12 atoms, 224 k-points, bands at 198 k-points): 13 s on 16 vCPUs (Intel Xeon).", "r²SCAN single point with density of states (12 atoms, 108 k-points, 864-point k-mesh for the density of states): 11 s on 16 vCPUs (Intel Xeon).", "r²SCAN+SOC single point with density of states (12 atoms, 108 k-points, 864-point k-mesh for the density of states): 30 s on 16 vCPUs (Intel Xeon).", "Together these used 25 vCPU-minutes."]}}